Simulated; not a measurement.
{"formula": "CsRe3S4Br2", "space_group": "P2_1/c", "property": "Bader charges", "method": {"name": "r²SCAN+rVV10, with Bader's analysis of the density", "program": "our DFT code", "known_error": "In our tests on over 100 crystals, our DFT code's and VASP's mean charges of an element differed by 0.01 e in the median, and by about 0.3 e at most, in perchlorates, where our DFT code's match a calculation with all the electrons."}, "notes": ["Sites are numbered by element in the order of the structure's list, and are given only where an element's atoms differ by 0.05 e or more.", "A Bader charge is not an oxidation state: in a salt it's usually smaller, and in an alloy it also counts how the atoms share the space.", "Our own script averages the atoms' charges, and gives any maximum of the density on a bond between two like atoms of a non-metal or metalloid to those atoms.", "The values leave out spin–orbit coupling.", "The remaining notes are on the crystal's structure and ground state.", "The gap in r²SCAN+rVV10 is typically 20 to 30% too narrow, by our tests."], "values": {"mean_charges_e": {"Cs": 0.86, "Re": 0.99, "S": -0.68, "Br": -0.56}, "charges_of_unlike_sites_e": {"Re1": 1.01, "Re2": 1.03, "Re3": 0.94, "S1": -0.66, "S2": -0.65, "S3": -0.68, "S4": -0.73}, "mean_basin_volumes_Å3": {"Cs": 38.2, "Re": 13.2, "S": 26.9, "Br": 37.5}}, "structure": {"cell": {"a": 6.374, "b": 18.376, "c": 9.81, "beta": 114.3}, "sites": [["Cs", "4e", 0.0524, 0.1913, 0.0632], ["Re", "4e", 0.1411, 0.5818, 0.1058], ["Re", "4e", 0.1761, 0.0586, 0.6578], ["Re", "4e", 0.2175, 0.0061, 0.4253], ["S", "4e", 0.0911, 0.5264, 0.3145], ["S", "4e", 0.1717, 0.6225, 0.8811], ["S", "4e", 0.2362, 0.1342, 0.4761], ["S", "4e", 0.499, 0.017, 0.3104], ["Br", "4e", 0.3253, 0.6992, 0.2431], ["Br", "4e", 0.4145, 0.141, 0.874]], "relaxed_in": "r²SCAN+rVV10", "starting_structure": "a measured one from the Crystallography Open Database"}, "ground_state": {"method": "r²SCAN+rVV10", "program": "our DFT code", "energy_above_hull_meV_per_atom": 0, "magnetic_order": "none"}, "run_times": {"this_property": ["Our DFT code, r²SCAN+rVV10 single point with Bader charges (40 atoms, 48 k-points): 67 s on 16 vCPUs (AMD EPYC)."]}}